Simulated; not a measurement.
{"formula": "TaNb2Au", "space_group": "Cmmm", "property": "plasma frequency and Fermi velocity", "method": {"name": "r²SCAN", "program": "The DFT code and BoltzTraP2 26.3.1", "known_error": "In our tests on 28 metals, its plasma frequencies missed the measured ones by 13% in the median and were mostly too high, most of all in the magnets Fe and FeSn, at 1.7 and 2.6 times the measured."}, "notes": ["BoltzTraP2 interpolated the bands from 1263 irreducible k-points. The sums over the Fermi surface are at 300 K, without spin–orbit coupling. The plasma frequency is Drude's, unscreened. All electrons are taken to have one mean free path λ, which isn't calculated. Correlations that make electrons heavier are left out."], "values": {"plasma_frequency_eV": 5.31, "rms_fermi_velocity_1e5_m_per_s": 5.29, "resistivity_times_mean_free_path_1e-16_ohm_m2": 10.2, "lowest_plasma_frequency_eV": 4.56, "highest_plasma_frequency_eV": 5.87, "resistivity_times_mean_free_path_along_best_axis_1e-16_ohm_m2": 7.8, "resistivity_times_mean_free_path_along_worst_axis_1e-16_ohm_m2": 15.1}, "structure": {"cell": {"a": 3.479, "b": 4.396, "c": 9.268}, "sites": [["Ta", "2a", 0, 0, 0], ["Nb", "4l", 0, 0.5, 0.2509], ["Au", "2d", 0, 0, 0.5]], "relaxed_in": "r²SCAN", "starting_structure": "a calculated one, made by putting other elements into a structure from the Materials Project or the Crystallography Open Database and relaxing it with the learned potential PET-OMat"}, "ground_state": {"method": "r²SCAN", "program": "dft", "energy_above_hull_meV_per_atom": 17, "magnetic_order": "none"}, "notes_on_the_results": {"notes": ["The plasma frequency is 5.87 eV along a, 5.40 along b and 4.56 along c, with a root mean square of 5.31. On their own k-mesh, these sums have 0.68 states per eV and atom at the Fermi level.", "The resistivity times λ is 7.80 × 10⁻¹⁶ Ω m² along a, 10.1 along b and 15.1 along c, with a harmonic mean of 10.2."]}, "run_times": {"this_property": ["r²SCAN single point with band energies, 4 runs (4 atoms, 576 k-points): from 11 s (bands at 196 k-points) to 33 s (bands at 500 k-points) on 4 vCPUs (AMD EPYC), summing to 75 s.", "r²SCAN single point with band energies (4 atoms, 576 k-points, bands at 1,263 k-points): 9 s on 16 vCPUs (AMD EPYC).", "BoltzTraP2, band interpolation and Boltzmann transport, 3 runs (4 atoms, 5 bands): from 15 s (1,263 irreducible k-points) to 24 s (500 irreducible k-points) on 4 vCPUs (Intel Xeon), summing to 60 s.", "Together these used 11 vCPU-minutes."]}}